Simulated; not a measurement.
{"formula": "KLiIBr", "space_group": "P3m1", "property": "band gap", "method": {"name": "HSE06, without phonons or spin–orbit coupling, but for the values that name the coupling", "program": "dft"}, "notes": ["The change that spin–orbit coupling makes to the gap is from HSE06 made self-consistent with it."], "structure": {"cell": {"a": 4.628, "c": 7.521}, "sites": [["K", "1a", 0, 0, 0], ["Li", "1b", "1/3", "2/3", 0.4662], ["I", "1c", "2/3", "1/3", 0.32], ["Br", "1b", "1/3", "2/3", 0.7846]], "relaxed_in": "r²SCAN+rVV10", "starting_structure": "a calculated one from the Alexandria database"}, "values": {"band_gap_eV": 5.4, "gap_type": "direct", "valence_top_at": "Γ", "conduction_bottom_at": "Γ", "least_direct_gap_eV": 5.4, "band_gap_with_spin_orbit_eV": 5.1, "least_direct_gap_with_spin_orbit_eV": 5.1}, "ground_state": {"method": "r²SCAN+rVV10", "program": "dft", "energy_above_hull_meV_per_atom": 77, "band_gap_eV": 4.88, "band_gap_with_spin_orbit_eV": 4.64, "magnetic_order": "none"}, "notes_on_the_results": {"on_the_method": {"known_error": "In our tests on ten ionic halides to which it gave 4 to 6 eV, HSE06 was 1.1 to 2.6 eV narrower than the measured band gap."}}, "run_times": {"this_property": ["HSE06 single point with band energies (4 atoms, 48 k-points, bands at 4 k-points): 12 s on 16 vCPUs (Intel Xeon).", "HSE06 single point (4 atoms, 36 k-points): 8 s on 16 vCPUs (Intel Xeon).", "HSE06+SOC single point (4 atoms, 36 k-points): 9 s on 16 vCPUs (AMD EPYC).", "Together these used 7.7 vCPU-minutes."]}}